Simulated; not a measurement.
{"formula": "Sc4AuSnN2", "space_group": "P-6m2", "property": "plasma frequency and Fermi velocity", "method": {"name": "r²SCAN", "program": "The DFT code and BoltzTraP2 26.3.1", "known_error": "In our tests on 28 metals, its plasma frequencies missed the measured ones by 13% in the median and were mostly too high, most of all in the magnets Fe and FeSn, at 1.7 and 2.6 times the measured."}, "notes": ["BoltzTraP2 interpolated the bands from 320 irreducible k-points. The sums over the Fermi surface are at 300 K, without spin–orbit coupling. The plasma frequency is Drude's, unscreened. All electrons are taken to have one mean free path λ, which isn't calculated. Correlations that make electrons heavier are left out."], "structure": {"cell": {"a": 3.276, "c": 14.092}, "sites": [["Sc", "2g", 0, 0, 0.327], ["Sc", "2h", "1/3", "2/3", 0.1541], ["Au", "1a", 0, 0, 0], ["Sn", "1d", "1/3", "2/3", 0.5], ["N", "2i", "2/3", "1/3", 0.2471]], "relaxed_in": "r²SCAN", "starting_structure": "a calculated one from the Open Quantum Materials Database"}, "values": {"plasma_frequency_eV": 3.36, "rms_fermi_velocity_1e5_m_per_s": 4.47, "resistivity_times_mean_free_path_1e-16_ohm_m2": 21.0, "lowest_plasma_frequency_eV": 1.21, "highest_plasma_frequency_eV": 4.03, "resistivity_times_mean_free_path_along_best_axis_1e-16_ohm_m2": 14.9, "resistivity_times_mean_free_path_along_worst_axis_1e-16_ohm_m2": 119}, "ground_state": {"method": "r²SCAN", "program": "dft", "energy_above_hull_meV_per_atom": 123, "magnetic_order": "none"}, "notes_on_the_results": {"notes": ["The plasma frequency is 4.03 eV in the ab plane and 1.21 along c, with a root mean square of 3.36. On their own k-mesh, these sums have 0.36 states per eV and atom at the Fermi level.", "The resistivity times λ is 14.9 × 10⁻¹⁶ Ω m² in the ab plane and 119 along c, with a harmonic mean of 21.0."]}, "run_times": {"this_property": ["r²SCAN single point with band energies, 2 runs (8 atoms, 432 k-points): 16 s (bands at 132 k-points) and 20 s (bands at 72 k-points) on 4 vCPUs.", "r²SCAN single point with band energies, 3 runs (8 atoms, 432 k-points, bands at 320 k-points): 11 to 14 s each on 16 vCPUs, summing to 39 s.", "BoltzTraP2, band interpolation and Boltzmann transport, 3 runs (8 atoms, 4 bands): from 3 s (72 irreducible k-points) to 5 s (320 irreducible k-points) on 4 vCPUs (AMD EPYC), summing to 13 s.", "Together these used 14 vCPU-minutes."]}}